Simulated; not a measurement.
{"formula": "CsPbFe2Br8", "space_group": "Cm", "property": "magnetic ground state among collinear orders", "method": {"name": "r²SCAN+U+rVV10 (U = 2.5 eV on Fe)", "program": "dft", "known_error": "On oxides and halides with a U in our tests, it told rightly whether a magnet has a net moment or is an antiferromagnet in 158 of 184, missed measured ordered moments by 0.3 μB on average, and gave an order to 10 of 11 that really have none. Its competing phases and elements may have used any of our builds. Put on one zero, their energies agreed within 0.13 meV per atom in nine of ten, but about one magnetic run in fifty ended in another state."}, "notes": ["The moments are spins alone, and a site's is that within a sphere whose radius is about 0.4 of its atom's shortest bond.", "A label such as Fe2 counts that element's sites, in the structure's order.", "The values with spin–orbit coupling rest on a further run, with no atom moved and the spins started along c. All the others leave it out.", "In our tests on five chlorides and bromides, the gap in r²SCAN with a U was up to 1.5 eV too narrow.", "With a U, an order of the d orbitals can distort a crystal far more than it really does."], "caution": "Some of these results are doubtful; see the notes after them.", "values": {"magnetic_order": "antiferromagnetic", "kind_of_order_is_decided_in_this_method": true, "net_moment_μB_per_formula_unit": 0.0, "site_moments_μB": {"Fe2": [3.88, -3.88], "Fe1": [3.52, -3.52], "Br4": [0.13, -0.13], "Br3": [0.14, -0.14], "Br2": [0.04, -0.04], "Br6": [0.12, -0.12]}, "with_spin_orbit": {"sizes_of_spin_moments_μB": {"Fe": {"from": 3.52, "to": 3.87}}}, "without_it_on_the_same_k_points": {"sizes_of_spin_moments_μB": {"Fe": {"from": 3.52, "to": 3.88}}}, "list_of_orders": [{"order": "the ground state's order (spins opposed in none of the Fe1–Fe2 pairs at 5.48 Å, none at 5.85 Å and half at 6.59 Å)", "energy_meV_per_magnetic_atom": -3.4}, {"order": "spins opposed in none of the Fe1–Fe2 pairs at 5.48 Å, all at 5.85 Å and half at 6.59 Å", "energy_meV_per_magnetic_atom": -3.1}, {"order": "spins opposed in all of the Fe1–Fe2 pairs at 5.48 Å, none at 5.85 Å and half at 6.59 Å", "energy_meV_per_magnetic_atom": -2.0}, {"order": "spins opposed in all of the Fe1–Fe2 pairs at 5.48 Å, none at 5.85 Å and none at 6.59 Å", "energy_meV_per_magnetic_atom": -1.8}, {"order": "parallel spins", "energy_meV_per_magnetic_atom": 0}]}, "structure": {"cell": {"a": 10.799, "b": 7.667, "c": 10.599, "beta": 99.45}, "sites": [["Cs", "2a", 0, 0, 0], ["Pb", "2a", 0.0067, 0, 0.5261], ["Fe", "2a", 0.3921, 0, 0.7312], ["Fe", "2a", 0.5804, 0, 0.2816], ["Br", "2a", 0.2726, 0, 0.5128], ["Br", "2a", 0.3276, 0, 0.9364], ["Br", "2a", 0.6744, 0, 0.0982], ["Br", "2a", 0.7107, 0, 0.4822], ["Br", "4b", 0.0488, 0.2562, 0.7295], ["Br", "4b", 0.4496, 0.2486, 0.2791]], "relaxed_in": "r²SCAN+U+rVV10 (U = 2.5 eV on Fe)", "starting_structure": "a calculated one from the Alexandria database"}, "ground_state": {"method": "r²SCAN+U+rVV10", "program": "dft", "energy_above_hull_meV_per_atom": 74}, "notes_on_the_results": {"notes": ["By their coarse meshes of k-points, the list's energies can be several meV off.", "The crystal's relaxation began in space group C2/m with 12 atoms in the primitive cell, and didn't keep that symmetry.", "Spins are parallel out to 5.85 Å, and opposed in half of the Fe1–Fe2 pairs at 6.59 Å and in half of the Fe1–Fe1 pairs at 6.62 Å. The spins form (1 −1 0) layers 1.2 to 5.1 Å apart, two up and two down.", "This is the lowest state found from 13 collinear starts. The list's distances and energies, per Fe, are from rougher runs with fewer k-points, on the structure relaxed from parallel spins. With the full k-points, and relaxed only where that promised a gain, this state lies 3.4 meV per Fe below parallel spins. Relaxing this order promised next to no gain, so its structure is the one to which the parallel start relaxed. The list leaves out further states, from −1.8 up.", "The electrons with a U may settle in several states, and this is the lowest that a search found in this cell. The orbitals with a U have less symmetry than the starting structure, and the atoms were free to follow."]}}